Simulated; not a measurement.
{"formula": "BaLa2ZnS5", "space_group": "I4/mcm", "property": "surface energy and band edges", "of": {"face": "(1 1 2)", "termination": "half a plane of Zn2S2, with S at 0.32 Å beneath it as cut"}, "method": {"name": "r²SCAN on a slab, with HSE06 for the band edges that are marked so", "program": "dft", "known_error": "In our tests on ten faces, ionisation energies were on average 0.4 eV off in HSE06 and 0.8 in r²SCAN, and up to 1.1 and 1.7 too low (MgO), and seven faces' affinities 0.3 and 0.4 eV off on average, and up to 0.9 and 1.2; the surface energy is untested."}, "notes": ["The cut leaves half of one plane on each side, and a face that ends in a whole plane can have very different values.", "The cut breaks 9.9 La–S (2.83 to 3.13 Å), 6.0 Ba–S (3.42 Å) and 2.0 Zn–S (2.29 Å) bonds per nm², for the two new faces together.", "The slab is bare and stoichiometric. A learned potential (PET-OMat) chose its cut and starting positions, from which r²SCAN relaxed it, with its middle held. A reconstruction may have been missed.", "The remaining notes are on the crystal's structure and ground state.", "The gap in r²SCAN is typically 20 to 30% too narrow, by our tests."], "structure": {"cell": {"a": 8.009, "c": 13.671}, "sites": [["Ba", "4a", 0, 0, 0.25], ["La", "8h", 0.1632, 0.6632, 0], ["Zn", "4b", 0, 0.5, 0.25], ["S", "4c", 0, 0, 0], ["S", "16l", 0.1495, 0.6495, 0.3633]], "relaxed_in": "r²SCAN", "starting_structure": "a measured one from the Crystallography Open Database", "slab": {"atoms": 90, "thickness_A": 21.8, "surface_cell": {"a": 8.88, "b": 11.33, "gamma": 90.0}}}, "values": {"surface_energy_J_per_m2": 0.62, "ionisation_energy_eV": 5.62, "electron_affinity_eV": 3.76, "ionisation_energy_hse06_eV": 5.95, "electron_affinity_hse06_eV": 3.62, "gap_at_face_eV": 1.86, "tensile_surface_stress_averaged_over_directions_N_per_m": 0.5, "outer_atoms_move_out_from_slab_middle_A": {"Zn": -0.49, "S": -0.23}}, "ground_state": {"method": "r²SCAN", "program": "dft", "energy_above_hull_meV_per_atom": 0, "magnetic_order": "none"}, "run_times": {"this_property": ["The learned potential PET-OMat, first guess at the structure, which DFT may not use (18 atoms): 9 s on 4 vCPUs (Intel Xeon).", "The learned potential PET-OMat, screening and relaxations of candidate slabs, 3 runs (at most 128 atoms): from 71 s (1 face) to 7.0 min (12 faces) on 16 vCPUs, summing to 10 min.", "r²SCAN relaxation in a fixed cell, 6 runs (cell with vacuum): from 49 s (54 atoms, 4 k-points, 6 steps) to 2.0 min (108 atoms, 4 k-points, 6 steps) on 16 vCPUs (AMD EPYC), summing to 8.0 min.", "r²SCAN single point, 10 runs: from 16 s (36 atoms, 24 k-points) to 62 s (90 atoms, 6 k-points, cell with vacuum) on 16 vCPUs (AMD EPYC), summing to 6.1 min.", "r²SCAN single point, 2 runs (18 atoms): 18 s (36 k-points) and 19 s (30 k-points) on 4 vCPUs (AMD EPYC).", "r²SCAN single point with band energies, 3 runs (cell with vacuum): from 1.9 min (108 atoms, 3 k-points, bands at 10 k-points) to 3.3 min (90 atoms, 6 k-points, bands at 14 k-points) on 16 vCPUs (AMD EPYC), summing to 8.3 min.", "r²SCAN single point with band energies, 2 runs (18 atoms, bands at 1 k-point): 11 s (3×3×3 k-mesh) and 11 s (16 k-points) on 4 vCPUs (AMD EPYC).", "HSE06 single point with band energies (18 atoms, 3×3×3 k-mesh, bands at 1 k-point): 29 s on 16 vCPUs (AMD EPYC).", "HSE06 single point, 3 runs (cell with vacuum): from 1.7 h (54 atoms, 4 k-points) to 1.7 h (72 atoms, 2 k-points) on 32 vCPUs (AMD EPYC), summing to 5.1 h.", "Together these used 172 vCPU-hours.", "These runs were for 3 cuts of its faces together."]}}